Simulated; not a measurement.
{"formula": "Ti2RhGe2", "space_group": "C2/m", "property": "electric field gradients and quadrupole couplings", "method": {"name": "r²SCAN", "program": "dft", "known_error": "In our tests on 74 crystals, 83 quadrupole couplings of various elements lay typically 10% from the measured ones, and within 25% four times in five, though small ones can be far off."}, "notes": ["The gradients are for atoms at rest. Vzz is the tensor's principal value of largest size. A coupling is the size of eQVzz/h, for the isotope's tabulated quadrupole moment Q (Stone, IAEA, INDC(NDS)-0833, 2021). A site's number counts its element's sites in the structure's order."], "caution": "Some of these results are doubtful; see the notes after them.", "structure": {"cell": {"a": 9.88, "b": 3.928, "c": 9.137, "beta": 117.36}, "sites": [["Ti", "4i", 0.0009, 0, 0.3266], ["Ti", "4i", 0.177, 0, 0.0983], ["Rh", "4i", 0.2865, 0, 0.6362], ["Ge", "4i", 0.3629, 0, 0.4143], ["Ge", "4i", 0.4615, 0, 0.1165]], "relaxed_in": "r²SCAN", "starting_structure": "a calculated one from the Alexandria database"}, "values": {"sites": {"Ti1": {"Vzz_1e21_V_per_m2": -1.12, "asymmetry": 0.85, "Vzz_axis": "at 64° to its shortest bond (to Ge)", "isotope": "49Ti", "quadrupole_coupling_size_MHz": 6.7, "highest_NQR_line_MHz": 1.33}, "Ti2": {"Vzz_1e21_V_per_m2": -3.16, "asymmetry": 0.29, "Vzz_axis": "towards a neighbouring Ge", "isotope": "49Ti", "quadrupole_coupling_size_MHz": 18.9, "highest_NQR_line_MHz": 4.01}, "Rh": {"Vzz_1e21_V_per_m2": 2.35, "asymmetry": 0.9}, "Ge1": {"Vzz_1e21_V_per_m2": -6.1, "asymmetry": 0.66, "isotope": "73Ge", "quadrupole_coupling_size_MHz": 28.9, "highest_NQR_line_MHz": 4.64}, "Ge2": {"Vzz_1e21_V_per_m2": 8.98, "asymmetry": 0.1, "isotope": "73Ge", "quadrupole_coupling_size_MHz": 42.5, "highest_NQR_line_MHz": 7.09}}}, "ground_state": {"method": "r²SCAN", "program": "dft", "energy_above_hull_meV_per_atom": 95, "magnetic_order": "none"}, "notes_on_the_results": {"notes": ["At Rh, Ge1 and Ge2, a coarser mesh of k-points may change the gradient by up to a quarter, or by 0.04 × 10²¹ V/m² where it is small.", "Where the asymmetry is near 1, Vzz's sign and axis say little."]}, "run_times": {"this_property": ["r²SCAN single point with electric field gradients, 2 runs (10 atoms): 25 s (1,200 k-points) and 45 s (2,688 k-points) on 16 vCPUs (Intel Xeon)."]}}